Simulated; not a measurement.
{"formula": "BaFeTeO6", "space_group": "P312", "property": "band gap and magnetic moments under pressure", "method": {"name": "r²SCAN+U (U = 2.5 eV on Fe), from cells of slightly less and more volume with the shape and atoms relaxed, at 0 K", "program": "dft", "known_error": "In our tests of r²SCAN on nine mostly stiff crystals without moments, the gap's dE/d ln V was on average 1.0 eV from the measured one and its dE/dP 7 meV per GPa, though a soft crystal's error per GPa can be many times that, and those tests say nothing of a magnet's slopes."}, "notes": ["The slopes leave out spin–orbit coupling, which can change them.", "The remaining notes are on the crystal's structure and ground state.", "In our tests on oxides, the gap in r²SCAN with a U missed measured ones by 0.5 eV on average, and was about as often too wide as too narrow.", "r²SCAN+U can choose the wrong magnetic order, or give one to a crystal that really has none."], "caution": "Some of these results are doubtful; see the notes after them.", "values": {"gap_slope_with_pressure_meV_per_GPa": 7.3, "gap_slope_with_log_volume_eV": -0.65, "least_direct_gap_slope_with_log_volume_eV": -0.7, "log_moment_slope_with_log_volume": 0.19, "hydrostatic_bulk_modulus_GPa": 88.8}, "structure": {"cell": {"a": 5.182, "c": 5.787}, "sites": [["Ba", "1a", 0, 0, 0], ["Fe", "1d", "1/3", "2/3", 0.5], ["Te", "1f", "2/3", "1/3", 0.5], ["O", "6l", -0.0037, 0.3862, 0.6893]], "relaxed_in": "r²SCAN+U (U = 2.5 eV on Fe)", "starting_structure": "a calculated one from the Alexandria database"}, "ground_state": {"method": "r²SCAN+U", "program": "dft", "energy_above_hull_meV_per_atom": 13, "band_gap_eV": 0.41, "band_gap_with_spin_orbit_eV": 0.41, "magnetic_order": "ferromagnetic", "kind_of_order_is_decided_in_this_method": false}, "notes_on_the_results": {"notes": ["With 2% less and more volume (steps of 0.02 in ln V), and the shape and atoms relaxed, in the same magnetic order, the pressure changes by +1.86 and −1.69 GPa, which is a bulk modulus of 88.8 GPa. Each 1% of volume changes a by 0.22% and c by 0.57%.", "The r²SCAN+U gap changes by +13 meV when squeezed and by −13 meV when stretched, so dE/d ln V is −0.65 eV and dE/dP is 7.3 meV per GPa.", "The least direct gap changes by +14 meV when squeezed and by −14 meV when stretched, so its dE/d ln V is −0.70 eV and its dE/dP is 7.9 meV per GPa.", "The integral of the spin density's size, which is 0.49 μB per atom, changes by −0.37% when squeezed and by +0.37% when stretched, so d ln m/d ln V is 0.19. The net moment doesn't change.", "A slope of under 1 eV in the volume is within the method's error, so even its sign is unsure.", "The remaining notes are on the crystal's structure and ground state.", "The magnetic order is undecided, since the lowest states are too close to rank with confidence.", "A distortion to a lower symmetry strains the crystal by up to 2.6% and shifts atoms by up to 0.08 Å, which is averaged out in the structure that is given."]}, "run_times": {"this_property": ["r²SCAN+U relaxation in a fixed cell, 7 runs (9 atoms, 300 k-points, spin-polarised): from 21 s (2 steps) to 54 s (6 steps) on 16 vCPUs (AMD EPYC), summing to 4.5 min.", "r²SCAN+U single point with band energies, 3 runs (9 atoms, 300 k-points, bands at 69 k-points, spin-polarised): 19 to 29 s each on 16 vCPUs (AMD EPYC), summing to 67 s.", "Together these used 90 vCPU-minutes."]}}